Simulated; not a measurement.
{"formula": "NaSr2IO6", "space_group": "P2_1/c", "property": "relaxed structure and formation energy", "method": {"name": "r²SCAN", "program": "dft", "known_error": "On oxides and halides in our tests, it missed measured formation enthalpies by 0.07 eV per atom and volumes by 1% on average. Its competing phases and elements may have used any of our builds. Put on one zero, their energies agreed within 0.13 meV per atom in nine of ten, but about one magnetic run in fifty ended in another state."}, "notes": ["A learned potential took the relaxation's first steps, and DFT finished it. No distortion of lower symmetry was looked for, except any that an order of spins or orbitals brings, so the crystal may be unstable against one.", "The values with spin–orbit coupling rest on a further run, with no atom moved. All the others leave it out.", "The hull is built from a list of measured and predicted phases of these elements, in the same method. Most of those were relaxed by a learned potential and then loosely by DFT, which in a few left the potential's cell as it was.", "A label such as O1 counts that element's sites, in the structure's order.", "The formation energy is relative to bcc Na, fcc Sr (ferromagnetic in r²SCAN, unlike the real metal; the moments lower that metal by about 8 meV per Sr atom), solid I₂ and O₂ molecules.", "The gap in r²SCAN is typically 20 to 30% too narrow, by our tests."], "values": {"formation_energy_eV_per_atom": -1.987, "energy_above_hull_meV_per_atom": 0, "cohesive_energy_eV_per_atom": 4.28, "band_gap_eV": 3.59, "gap_is_direct": false, "least_direct_gap_eV": 3.68, "density_g_per_cm3": 5.14, "volume_Å3_per_atom": 13.6, "magnetic_order": "none", "formation_energy_with_spin_orbit_eV_per_atom": -1.978, "band_gap_with_spin_orbit_eV": 3.6, "least_direct_gap_with_spin_orbit_eV": 3.69, "dimensions_of_bonding": 3, "is_polar": false, "nearest_neighbours_Å": {"I–O": 1.88, "Na–O": 2.28, "Sr–O": 2.54}, "neighbours": {"Na": "6 O (2 at 2.28, 2 at 2.29 and 2 at 2.31 Å) [NaO₆ octahedron]", "Sr": "10 O (8 at 2.54 to 2.87 and 2 at 3.27 to 3.29 Å) [2 more O at 3.45 to 3.47 Å]", "I": "6 O at 1.88 Å [IO₆ octahedron]", "O1": "1 I at 1.88 Å, 1 Na at 2.28 Å and 4 Sr (2 at 2.54 to 2.61 and 2 at 3.27 to 3.29 Å)", "O2": "1 I at 1.88 Å, 1 Na at 2.29 Å and 3 Sr (1 at 2.56, 1 at 2.78 and 1 at 2.85 Å)", "O3": "1 I at 1.88 Å, 1 Na at 2.31 Å and 3 Sr (1 at 2.55, 1 at 2.77 and 1 at 2.87 Å)"}, "shortest_distances_of_other_pairs_Å": {"Na–Sr": 3.37, "Sr–I": 3.37}, "lowest_mixture_of_other_formulas": [{"formula": "Sr5I2O12", "space_group": "Pnma", "share_of_atoms": 0.76, "formation_energy_eV_per_atom": -2.079, "structure_is_by_analogy": true}, {"formula": "Na5IO6", "space_group": "C2/m", "share_of_atoms": 0.24, "formation_energy_eV_per_atom": -1.462, "structure_is_from": "the Materials Project"}], "energy_above_that_mixture_meV_per_atom": -56}, "structure": {"cell": {"a": 5.753, "b": 5.814, "c": 9.958, "beta": 125.25}, "sites": [["Na", "2a", 0, 0, 0], ["Sr", "4e", 0.2567, 0.0376, 0.7492], ["I", "2d", 0.5, 0, 0.5], ["O", "4e", 0.203, 0.0211, 0.2752], ["O", "4e", 0.274, 0.6891, 0.0348], ["O", "4e", 0.3568, 0.2386, 0.0413]], "relaxed_in": "r²SCAN", "before_relaxation": {"source": "a calculated one from the Materials Project", "space_group": "P2_1/c", "cell": {"a": 5.75, "b": 5.802, "c": 9.953, "beta": 125.26}, "sites": [["Na", "2a", 0, 0, 0], ["Sr", "4e", 0.2564, 0.0364, 0.7493], ["I", "2d", 0.5, 0, 0.5], ["O", "4e", 0.2056, 0.02, 0.275], ["O", "4e", 0.2733, 0.6898, 0.0335], ["O", "4e", 0.3539, 0.2389, 0.0394]]}}, "measured": ["The measured highest Raman-active phonon that isn't an LO mode is 725 cm⁻¹, by Raman spectroscopy, on a powder (Kubel et al., Zeitschrift für anorganische und allgemeine Chemie, 2013)."], "notes_on_the_results": {"notes": ["Through its 6 O, Na shares faces with 4 Sr, edges with 4 Sr, and corners with 6 I. Through its 10 O, Sr shares faces with 2 Na, 2 Sr and 2 I, edges with 2 Na, 4 Sr and 2 I, and corners with 8 Sr. Through its 6 O, I shares faces with 4 Sr, edges with 4 Sr, and corners with 6 Na.", "An estimate puts this formula's other structure higher. It rests on a stored DFT result in the DFT code's r²SCAN+rVV10, shifted by a fit to the scale of the DFT code's r²SCAN. Only the shift depends on a structure that a learned potential relaxed. The nearest is in space group Fm-3m, and is estimated to lie about 25 meV per atom higher.", "The relaxed crystal is itself among the listed phases, one from the Materials Project, and the Materials Project or the COD lists a sample in its space group.", "No moments survive from a start with parallel spins.", "The band gap is indirect, from the zone-boundary point k = (0.5, 0.5, −0.5) to Γ. The least direct gap lies at Γ. Here k is in the reciprocal axes of the conventional cell."]}, "run_times": {"relaxation_and_ground_state": ["r²SCAN single point, 2 runs (20 atoms): 9 s (24 k-points) and 17 s (36 k-points, spin-polarised) on 4 vCPUs (AMD EPYC).", "r²SCAN single point (20 atoms, 150 k-points): 8 s on 16 vCPUs (AMD EPYC).", "r²SCAN relaxation (20 atoms, 36 k-points, 5 steps): 8 s on 16 vCPUs (AMD EPYC).", "r²SCAN single point with band energies (20 atoms, 36 k-points, bands at 96 k-points): 10 s on 16 vCPUs (AMD EPYC).", "r²SCAN single point with band energies (20 atoms, 36 k-points, bands at 20 k-points): 17 s on 4 vCPUs (AMD EPYC).", "r²SCAN+SOC single point with band energies (20 atoms, 24 k-points, bands at 12 k-points): 17 s on 16 vCPUs (AMD EPYC).", "Together these used 14 vCPU-minutes."]}}